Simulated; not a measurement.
{"formula": "Ge5AsTe4", "space_group": "I4/mmm", "property": "surface energy and work function", "of": {"face": "(1 0 3)", "terminations": ["Ge, with Te at 0.37 Å and Ge at 0.89 Å beneath it as cut", "Te, with Ge at 0.53 Å beneath it as cut"]}, "method": {"name": "r²SCAN+rVV10 on a slab", "program": "dft", "known_error": "In our r²SCAN tests, work functions were 0.2 eV too low on average and up to 0.7 (37 faces of 16 crystals), and five elements' mean surface energies within 21% of measurement; compounds' are untested."}, "notes": ["The surface stress is rough: in our test on one face of a metal, it went from 0.8 to 1.9 N/m with the mesh and the thickness.", "The cut breaks 16.8 Ge–Te (2.90 to 3.28 Å) and 3.1 Ge–As (2.90 Å) bonds per nm², for the two new faces together.", "The slab's two sides differ, so its energy and stress are their means, and any pair of numbers is in the order of the terminations.", "The slab is bare and stoichiometric. A learned potential (PET-OMat) chose its cut and starting positions, from which r²SCAN+rVV10 relaxed it, with its middle held. A reconstruction may have been missed, and no other thickness was tried.", "The values leave out spin–orbit coupling."], "caution": "Some of these results are doubtful; see the notes after them.", "values": {"mean_surface_energy_J_per_m2": 0.38, "work_function_eV": [4.71, 4.8], "mean_tensile_surface_stress_averaged_over_directions_N_per_m": 1.1, "outer_atoms_move_out_from_slab_middle_A": [{"Ge": -0.46}, {"Te": 0.14}]}, "structure": {"cell": {"a": 4.096, "c": 29.523}, "sites": [["Ge", "2a", 0, 0, 0], ["Ge", "4e", 0, 0, 0.2038], ["Ge", "4e", 0, 0, 0.4121], ["As", "2b", 0, 0, 0.5], ["Te", "4e", 0, 0, 0.0991], ["Te", "4e", 0, 0, 0.3009]], "relaxed_in": "r²SCAN+rVV10", "starting_structure": "a calculated one from the Alexandria database", "slab": {"atoms": 30, "thickness_A": 11.3, "surface_cell": {"a": 4.1, "b": 16.12, "gamma": 97.3}}}, "ground_state": {"method": "r²SCAN+rVV10", "program": "dft", "energy_above_hull_meV_per_atom": 113, "magnetic_order": "none"}, "notes_on_the_results": {"notes": ["Relaxed in a learned potential, the crystal itself gains a little by distorting, which may have lowered this surface energy by up to 0.03 J/m².", "The atoms of so soft a crystal can stay where the learned potential left them, with forces under the limit, so the outer atoms' moves are unsure.", "Another cut of this face gives 0.36 J/m²."]}, "run_times": {"this_property": ["The learned potential PET-OMat, first guess at the structure, which DFT may not use (10 atoms): 8 s on 4 vCPUs (Intel Xeon).", "The learned potential PET-OMat, screening and relaxations of candidate slabs, 4 runs (at most 112 atoms): from 45 s (1 face) to 4.2 min (14 faces) on 16 vCPUs, summing to 7.2 min.", "r²SCAN+rVV10 relaxation in a fixed cell, 6 runs (cell with vacuum): from 62 s (40 atoms, 21 k-points, 5 steps) to 10 min (60 atoms, 15 k-points, 5 steps) on 16 vCPUs, summing to 27 min.", "r²SCAN+rVV10 single point, 10 runs: from 46 s (10 atoms, 920 k-points) to 5.7 min (30 atoms, 56 k-points, cell with vacuum) on 16 vCPUs, summing to 19 min.", "r²SCAN+rVV10 single point (60 atoms, 28 k-points, cell with vacuum): 8 s on one H100 GPU.", "Together these used 14 vCPU-hours and 8 s of an H100.", "These runs were for 6 cuts of its faces together."]}}